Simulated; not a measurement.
{"formula": "ZrW4Mo5", "space_group": "P4/mmm", "property": "relaxed structure and formation energy", "method": {"name": "r²SCAN", "program": "dft", "known_error": "On alloys and other crystals with few anions or none in our tests, it missed measured formation enthalpies by 0.05 eV per atom and volumes by 1.5% on average. Its competing phases and elements may have used any of our builds. Put on one zero, their energies agreed within 0.13 meV per atom in nine of ten, but about one magnetic run in fifty ended in another state."}, "notes": ["A learned potential took the relaxation's first steps, and DFT finished it. No distortion of lower symmetry was looked for, except any that an order of spins or orbitals brings, so the crystal may be unstable against one.", "The values with spin–orbit coupling rest on a further run, with no atom moved. All the others leave it out.", "The hull is built from a list of measured and predicted phases of these elements, in the same method. Most of those were relaxed by a learned potential and then loosely by DFT, which in a few left the potential's cell as it was.", "In our tests the cohesive energies of 22 transition metals missed by 0.4 eV per atom on average, and a compound carries its elements' errors in proportion.", "The states at the Fermi level are averaged over about 0.1 eV.", "A label such as W1 counts that element's sites, in the structure's order.", "The formation energy is relative to ω-Zr (lower in r²SCAN than its usual form), bcc W and bcc Mo.", "Our list of phases has no other structure of this formula, so none was compared."], "structure": {"cell": {"a": 3.176, "c": 16.137}, "sites": [["Zr", "1a", 0, 0, 0], ["W", "2g", 0, 0, 0.2053], ["W", "2g", 0, 0, 0.4019], ["Mo", "1d", 0.5, 0.5, 0.5], ["Mo", "2h", 0.5, 0.5, 0.112], ["Mo", "2h", 0.5, 0.5, 0.3056]], "relaxed_in": "r²SCAN", "before_relaxation": {"source": "a calculated one from the Alexandria database", "space_group": "P4/mmm", "cell": {"a": 3.19, "c": 16.22}, "sites": [["Zr", "1a", 0, 0, 0], ["W", "2g", 0, 0, 0.2053], ["W", "2g", 0, 0, 0.4019], ["Mo", "1d", 0.5, 0.5, 0.5], ["Mo", "2h", 0.5, 0.5, 0.1119], ["Mo", "2h", 0.5, 0.5, 0.3055]]}}, "values": {"formation_energy_eV_per_atom": -0.014, "energy_above_hull_meV_per_atom": 31, "cohesive_energy_eV_per_atom": 6.59, "band_gap_eV": 0.0, "states_at_fermi_level_per_eV_per_atom": 0.45, "unenhanced_sommerfeld_coefficient_mJ_per_K2_per_mol_of_atoms": 1.05, "density_g_per_cm3": 13.32, "volume_Å3_per_atom": 16.28, "magnetic_order": "none", "formation_energy_with_spin_orbit_eV_per_atom": -0.005, "band_gap_with_spin_orbit_eV": 0.0, "states_at_fermi_level_with_spin_orbit_per_eV_per_atom": 0.45, "dimensions_of_bonding": 3, "is_polar": false, "nearest_neighbours_Å": {"W–Mo": 2.7, "Zr–Mo": 2.88}, "neighbours": {"Zr": "8 Mo at 2.88 Å, 4 Zr at 3.18 Å and 2 W at 3.31 Å", "W1": "8 Mo (4 at 2.70 and 4 at 2.77 Å), 5 W (1 at 3.17 and 4 at 3.18 Å) and 1 Zr at 3.31 Å", "W2": "8 Mo (4 at 2.73 and 4 at 2.75 Å) and 6 W (2 at 3.17 and 4 at 3.18 Å)", "Mo1": "8 W at 2.75 Å and 6 Mo (2 at 3.14 and 4 at 3.18 Å)", "Mo2": "4 W at 2.70 Å, 4 Zr at 2.88 Å and 5 Mo (1 at 3.12 and 4 at 3.18 Å)", "Mo3": "8 W (4 at 2.73 and 4 at 2.77 Å) and 6 Mo (1 at 3.12, 1 at 3.14 and 4 at 3.18 Å)"}, "lowest_mixture_of_other_formulas": [{"formula": "WMo", "space_group": "Pm-3m", "share_of_atoms": 0.7, "formation_energy_eV_per_atom": -0.008, "structure_is_from": "OQMD"}, {"formula": "ZrMo2", "space_group": "Fd-3m", "share_of_atoms": 0.225, "formation_energy_eV_per_atom": -0.13, "structure_is_from": "the Materials Project"}, {"formula": "ZrW2", "space_group": "Fd-3m", "share_of_atoms": 0.075, "formation_energy_eV_per_atom": -0.135, "structure_is_from": "the Materials Project"}], "energy_above_that_mixture_meV_per_atom": 31}, "notes_on_the_results": {"notes": ["No lower state came from starting with parallel spins."]}, "run_times": {"relaxation_and_ground_state": ["The learned potential PET-MAD, first guess at the structure, which DFT may not use (10 atoms): 13 s on 4 vCPUs (Intel Xeon).", "r²SCAN single point, 5 runs (10 atoms): from 9 s (50 k-points, spin-polarised) to 21 s (256 k-points, spin-polarised, light settings) on 4 vCPUs (AMD EPYC), summing to 79 s.", "r²SCAN relaxation (10 atoms, 256 k-points, 5 steps): 9 s on 16 vCPUs (AMD EPYC).", "r²SCAN single point with band energies (10 atoms, 288 k-points, bands at 162 k-points): 10 s on 16 vCPUs (AMD EPYC).", "r²SCAN single point with density of states (10 atoms, 162 k-points, 1,296-point k-mesh for the density of states): 19 s on 4 vCPUs (AMD EPYC).", "r²SCAN+SOC single point with density of states (10 atoms, 162 k-points, 1,296-point k-mesh for the density of states): 28 s on 16 vCPUs (AMD EPYC).", "Together these used 20 vCPU-minutes."]}}